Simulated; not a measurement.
{"formula": "AgBi2SbO6", "space_group": "R3", "property": "band gap", "method": {"name": "HSE06, without phonons or spin–orbit coupling, but for the values that name the coupling", "program": "dft", "known_error": "In our tests on 56 compounds of Tl, Pb or Bi, HSE06 without spin–orbit coupling missed the measured gap by 0.5 eV on average, and was usually too wide."}, "notes": ["HSE06's band edges were sought on its k-mesh, at points where the ground state's bands lie at or near their edges, and where its own levels pointed to a narrower gap. So a place that symmetry doesn't fix is usually taken from those bands, and is only rough.", "The change that spin–orbit coupling makes to the gap is from HSE06 made self-consistent with it.", "In our tests on 16 gaps under 4 eV, HSE06 with the coupling was 0.2 eV narrower than measured on average, and it can be 1 eV narrower in an ionic crystal.", "Coordinates of k are in the reciprocal axes of the conventional cell."], "structure": {"cell": {"a": 5.919, "c": 14.529}, "sites": [["Ag", "3a", 0, 0, 0], ["Bi", "3a", 0, 0, 0.2413], ["Bi", "3a", 0, 0, 0.7535], ["Sb", "3a", 0, 0, 0.4536], ["O", "9b", -0.003, 0.7442, 0.3583], ["O", "9b", 0.0143, 0.4111, 0.1855]], "relaxed_in": "r²SCAN", "starting_structure": "a calculated one from the Alexandria database"}, "values": {"band_gap_eV": 3.9, "gap_type": "indirect", "valence_top_at": "near k = (0.25, 0.05, 0.53)", "conduction_bottom_at": "near k = (0.57, −0.43, 1)", "least_direct_gap_eV": 3.99, "least_direct_gap_at": "zone-boundary point k = (0, 0.5, 1)", "band_gap_with_spin_orbit_eV": 3.27, "least_direct_gap_with_spin_orbit_eV": 3.43}, "ground_state": {"method": "r²SCAN", "program": "dft", "energy_above_hull_meV_per_atom": 71, "band_gap_eV": 3.0, "band_gap_with_spin_orbit_eV": 2.41, "magnetic_order": "none"}, "run_times": {"this_property": ["HSE06 single point with band energies, 2 runs (10 atoms): 16 s (3×3×3 k-mesh, bands at 5 k-points) and 25 s (50 k-points, bands at 4 k-points) on 16 vCPUs (AMD EPYC).", "HSE06+SOC single point with band energies (10 atoms, 3×3×3 k-mesh, bands at 5 k-points): 2.1 min on 16 vCPUs (AMD EPYC).", "Together these used 45 vCPU-minutes."]}}